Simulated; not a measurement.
{"material": "Fm-3m NdTe(100) on Pm-3m TmMg(111)", "family": "joints between two conductors", "design": {"substrate": "TmMg", "film": "NdTe", "fit": 1}, "method": "One abrupt interface between two stoichiometric slabs in vacuum, at 0 K, with the film strained to the substrate. Indices are on the axes of each space group's standard setting. Each crystal was relaxed beforehand in r²SCAN+rVV10 in VASP. The learned potential PET-MAD ranked its faces and endings, and with D3 chose the arrangement, and but for magnetic metals and some other magnets set the film's thinning and inner displacements and each slab's far face, which DFT holds as they are. r²SCAN+rVV10 in our DFT code (PAW, 480 eV, dipole correction) relaxed up to 6 Å on each side of the interface, and the same atoms of each slab alone, for up to three pairs of endings. The values are those of the pair with the highest work of separation less the cost of its two cuts, which is the potential's less what the bare slabs gain in DFT.", "check_against_measurements": {"summary": "The works were compared with published values for 30 pairs. The 6 pairs of solid elements, whose values rest on estimated surface energies, were 0.27 J/m² off (root mean square), but the 24 of a metal on a carbide, nitride or boride, mostly measured as liquid drops and then raised by 28% (the median by which the solid metals' calculated surface energies exceed their liquids' measured surface tensions), were 1.3 J/m² too high on average, and their differences hardly beat predicting none (1.15 against 1.26 J/m²). The work functions of 41 faces, nearly all of elements, were 0.31 eV off, and 0.11 eV too low on average. Works between other compounds, and the distance, are unchecked. About a fifth of the library was added after this comparison: most of its magnets, ordered alloys and semimetals, every crystal of over 24 atoms, and those with Pr, Nd or a noble gas.", "properties": {"work of separation": {"bar": "missed, with an error in a change of 1.18 J/m², against a bar of 0.45 and 1.44 for predicting no change", "least_change_taken_as_resolved": "1.45 J/m²"}, "contact potential": {"bar": "missed, with an error in a change of 0.41 eV, against a bar of 0.30 and 0.82 for predicting no change", "least_change_taken_as_resolved": "0.45 eV"}}}, "known_limit": "Where our DFT code holds a lanthanide's 4f shell in the core, it uses pslibrary's PAW files with an added f projector. That projector was set by agreement with VASP, so a repeat in VASP isn't wholly independent.", "warnings": ["The 4f electrons of Nd and Tm are held in the core, as for a trivalent atom, by pslibrary's PAW files with an added f projector that was set by agreement with VASP.", "Nothing tests how far the two crystals would react in time, or whether this interface could be grown. Other faces, endings or oxygen contents can give very different values."], "substrate": {"formula": "TmMg", "space_group": "Pm-3m", "lattice_lengths_A": [3.736, 3.736, 3.736], "face": "(111)", "cells_in_the_ending": 1, "outer_planes_before_relaxing": "Tm, Mg at 1.1 Å, Tm at 2.2 Å", "on_the_relaxed_bare_face": "each element's outermost atom lies at a depth of 0.0 Å for Tm and 1.0 Å for Mg", "bare_work_function_eV": 2.89}, "film": {"formula": "NdTe", "space_group": "Fm-3m", "lattice_lengths_A": [6.339, 6.339, 6.339], "face": "(100)", "cells_in_the_ending": 1, "outer_planes_before_relaxing": "NdTe, NdTe at 3.2 Å", "on_the_relaxed_bare_face": "each element's outermost atom lies at a depth of 0.0 Å for Te and 0.5 Å for Nd", "note": "The lattice lengths are the unstrained crystal's, and the bare levels the strained film's.", "bare_work_function_eV": 3.07}, "fit": "6 cells of NdTe(100) on 5 of TmMg(111), with [01-1] along [1-21], in 120.9 Å² and 108 atoms; the film is strained by +2.1% and −1.8% in the plane and +0.1% along its normal", "values": {"work_of_separation_J_per_m2": 1.35, "shortest_distance_across_A": 2.94, "contact_potential_eV": 0.17}, "standard_errors": {}, "definitions": {"work_of_separation_J_per_m2": "The energy to part the interface into two relaxed slabs, with the film still strained.", "shortest_distance_across_A": "The shortest distance between an atom of the substrate and one of the film.", "contact_potential_eV": "The film's work function less the substrate's, on the bare faces that join."}, "search": ["the learned potential PET-MAD, with D3's dispersion, relaxed 32 placings of 2 pairs of endings, and has a work of separation of 1.16 J/m² for this one", "TmMg ends, before relaxing and in one cell of its face, in Tm, Mg at 1.1 Å, Tm at 2.2 Å", "NdTe ends, before relaxing and in one cell of its face, in NdTe, NdTe at 3.2 Å", "the potential has no spin, and was given Y in place of Tm and La in place of Nd"], "other_endings": ["in the same DFT with TmMg ending in Mg, Tm at 1.1 Å, Mg at 2.2 Å, which ranks 0.24 J/m² behind: contact potential −0.51 eV and work of separation 1.12 J/m², with a bare work function of 3.58 eV for TmMg and Te–Mg nearest across (its joined cell's furthest atom, of Nd, moved 0.48 Å)"], "bonding": "shortest distance across 2.94 Å (Te–Tm, the film's atom first); contacts within 1.17 times their covalent radii and 0.7 Å of both atoms' shortest: Te–Tm 5.0 per nm² at 2.94–3.37 Å, Nd–Tm 6.6 per nm² at 3.46–4.13 Å, Nd–Mg 5.0 per nm² at 3.50–3.92 Å", "structure": {"cell_A": [[0.0, 9.152, 0.0], [-13.209, -4.576, 0.0], [0.0, 0.0, 38.4]], "symbols": "Mg Tm Mg Tm Mg Tm Mg Tm Mg Tm Mg Tm Mg Tm Mg Tm Mg Tm Mg Tm Mg Tm Mg Tm Mg Tm Mg Tm Mg Tm Mg Tm Mg Tm Mg Tm Mg Tm Mg Tm Mg Tm Mg Tm Mg Tm Mg Tm Mg Tm Mg Tm Mg Tm Mg Tm Mg Tm Mg Tm Nd Te Nd Te Nd Te Nd Te Nd Te Nd Te Nd Te Nd Te Nd Te Nd Te Nd Te Nd Te Nd Te Nd Te Nd Te Nd Te Nd Te Nd Te Nd Te Nd Te Nd Te Nd Te Nd Te Nd Te", "substrate_atoms": 60, "positions_from_the_learned_potential_A": [[-10.57, 3.04, 7.03], [-7.93, 1.52, 8.08], [-10.57, -0.01, 8.88], [-10.57, 3.05, 10.1], [-7.92, 1.52, 11.27], [-10.57, -0.0, 12.32], [-10.57, 3.05, 13.4], [-7.93, 1.52, 14.52], [-10.58, 0.05, 15.57], [-10.55, 3.13, 16.71], [-8.01, 1.6, 17.75], [-10.64, 0.11, 18.72], [-5.28, 3.04, 7.03], [-2.64, 1.52, 8.08], [-5.28, -0.01, 8.88], [-5.29, 3.05, 10.1], [-2.64, 1.52, 11.27], [-5.28, -0.0, 12.32], [-5.28, 3.05, 13.4], [-2.64, 1.53, 14.59], [-5.32, -0.02, 15.54], [-5.23, 3.03, 16.75], [-2.72, 1.58, 17.94], [-5.54, 0.01, 18.69], [-7.93, -1.53, 7.03], [-5.29, 6.09, 8.08], [-7.93, 4.57, 8.88], [-7.93, -1.53, 10.1], [-5.28, 6.1, 11.27], [-7.93, 4.58, 12.32], [-7.93, -1.53, 13.4], [-5.28, 6.1, 14.54], [-7.88, 4.54, 15.55], [-7.98, -1.57, 16.79], [-5.16, 6.15, 17.8], [-7.68, 4.57, 18.73], [-0.0, 3.04, 7.03], [-10.57, -3.06, 8.08], [-0.0, 9.15, 8.88], [-0.0, 3.05, 10.1], [-10.56, -3.05, 11.27], [0.0, 0.0, 12.32], [0.0, 3.05, 13.4], [-10.57, -3.04, 14.63], [-0.02, 9.11, 15.58], [-13.18, -1.58, 16.81], [-10.54, -2.99, 18.13], [-0.1, -0.02, 18.8], [-2.64, 7.62, 7.03], [-0.0, 6.09, 8.08], [-2.64, 4.57, 8.88], [-2.64, 7.62, 10.1], [-13.21, 1.52, 11.27], [-2.64, 4.58, 12.32], [-2.64, 7.63, 13.4], [-13.21, 1.52, 14.51], [-2.62, 4.59, 15.56], [-2.68, 7.66, 16.71], [-13.17, 1.62, 17.7], [-2.44, 4.64, 18.7], [-10.79, 4.64, 30.92], [-8.58, 2.35, 31.37], [-8.59, 2.35, 28.0], [-10.79, 4.64, 27.84], [-10.81, 4.68, 24.47], [-8.62, 2.39, 24.69], [-8.59, 2.28, 21.42], [-10.83, 4.6, 21.11], [-10.79, 0.06, 30.92], [-8.58, -2.23, 31.37], [-8.59, -2.22, 28.0], [-10.79, 0.07, 27.84], [-10.8, 0.07, 24.76], [-8.58, -2.22, 24.64], [-8.6, -2.19, 21.32], [-10.77, 0.04, 21.68], [-1.98, 0.06, 30.92], [-12.99, 2.35, 31.37], [-12.99, 2.35, 28.0], [-1.98, 0.07, 27.84], [-1.97, 0.06, 24.61], [-12.97, 2.39, 24.73], [-12.99, 2.25, 21.52], [-1.92, 0.05, 21.39], [-1.98, 4.64, 30.92], [-12.99, -2.23, 31.37], [-12.99, -2.22, 28.0], [-1.98, 4.64, 27.84], [-1.98, 4.7, 24.76], [-13.01, -2.21, 24.65], [-12.97, -2.16, 21.34], [-2.01, 4.61, 21.66], [-6.38, 0.06, 30.92], [-4.18, 6.93, 31.37], [-4.19, 6.93, 28.0], [-6.39, 0.07, 27.84], [-6.41, 0.12, 24.74], [-4.21, 6.96, 24.64], [-4.17, 6.9, 21.31], [-6.35, 0.04, 21.61], [-6.38, 4.64, 30.92], [-4.18, 2.35, 31.37], [-4.19, 2.35, 28.0], [-6.39, 4.64, 27.84], [-6.4, 4.63, 24.7], [-4.16, 2.36, 24.62], [-4.18, 2.35, 21.25], [-6.41, 4.62, 21.53]], "relaxed_positions_A": [[-10.57, 3.04, 7.03], [-7.93, 1.52, 8.08], [-10.57, -0.01, 8.88], [-10.57, 3.05, 10.1], [-7.92, 1.52, 11.27], [-10.57, 0.0, 12.32], [-10.57, 3.05, 13.4], [-7.93, 1.51, 14.5], [-10.58, 0.01, 15.46], [-10.56, 3.08, 16.63], [-8.02, 1.58, 17.69], [-10.62, 0.07, 18.52], [-5.28, 3.04, 7.03], [-2.64, 1.52, 8.08], [-5.28, -0.01, 8.88], [-5.29, 3.05, 10.1], [-2.64, 1.52, 11.27], [-5.28, 0.0, 12.32], [-5.28, 3.05, 13.4], [-2.65, 1.51, 14.55], [-5.31, -0.05, 15.45], [-5.2, 3.0, 16.7], [-2.69, 1.53, 17.88], [-5.57, 0.01, 18.52], [-7.93, -1.53, 7.03], [-5.29, 6.09, 8.08], [-7.93, 4.57, 8.88], [-7.93, -1.53, 10.1], [-5.28, 6.1, 11.27], [-7.93, 4.58, 12.32], [-7.93, -1.53, 13.4], [-5.27, 6.08, 14.51], [-7.88, 4.52, 15.47], [-7.99, -1.61, 16.75], [-5.16, 6.15, 17.73], [-7.62, 4.54, 18.56], [-0.0, 3.04, 7.03], [-10.57, -3.06, 8.08], [-0.0, 9.15, 8.88], [-0.0, 3.05, 10.1], [-10.56, -3.05, 11.27], [0.0, 0.0, 12.32], [0.0, 3.05, 13.4], [-10.56, -3.06, 14.59], [-0.01, 9.09, 15.51], [-13.17, -1.63, 16.77], [-10.53, -3.02, 18.01], [-0.04, -0.08, 18.69], [-2.64, 7.62, 7.03], [-0.0, 6.09, 8.08], [-2.64, 4.57, 8.88], [-2.64, 7.62, 10.1], [-13.21, 1.52, 11.27], [-2.64, 4.58, 12.32], [-2.64, 7.63, 13.4], [-13.2, 1.52, 14.48], [-2.61, 4.57, 15.46], [-2.65, 7.63, 16.65], [-13.17, 1.56, 17.67], [-2.47, 4.6, 18.52], [-10.79, 4.71, 30.63], [-8.59, 2.42, 31.07], [-8.6, 2.42, 27.71], [-10.8, 4.71, 27.54], [-10.82, 4.69, 24.33], [-8.6, 2.42, 24.42], [-8.58, 2.33, 21.13], [-10.9, 4.69, 21.09], [-10.79, 0.14, 30.63], [-8.59, -2.15, 31.07], [-8.6, -2.15, 27.71], [-10.8, 0.14, 27.54], [-10.81, 0.15, 24.52], [-8.62, -2.17, 24.35], [-8.55, -2.04, 20.82], [-10.74, 0.1, 21.46], [-1.99, 0.14, 30.63], [-12.99, 2.42, 31.07], [-13.0, 2.42, 27.71], [-1.99, 0.14, 27.54], [-1.97, 0.13, 24.41], [-13.0, 2.42, 24.48], [-13.02, 2.21, 21.29], [-1.89, 0.14, 21.26], [-1.99, 4.71, 30.63], [-12.99, -2.15, 31.07], [-13.0, -2.15, 27.71], [-1.99, 4.71, 27.54], [-1.96, 4.69, 24.51], [-12.98, -2.17, 24.35], [-13.02, -1.95, 20.84], [-2.1, 4.68, 21.45], [-6.39, 0.14, 30.63], [-4.19, 7.0, 31.07], [-4.19, 7.0, 27.71], [-6.39, 0.14, 27.54], [-6.41, 0.11, 24.49], [-4.18, 6.99, 24.39], [-4.19, 6.98, 20.98], [-6.33, 0.13, 21.42], [-6.39, 4.71, 30.63], [-4.19, 2.42, 31.07], [-4.19, 2.42, 27.71], [-6.39, 4.71, 27.54], [-6.4, 4.71, 24.47], [-4.2, 2.41, 24.37], [-4.26, 2.46, 20.89], [-6.47, 4.72, 21.38]], "largest_force_eV_per_A": 0.034}, "run_times": ["structure search with the learned potential PET-MAD and D3 (108 atoms): 103 s on 16 vCPUs (AMD EPYC).", "r²SCAN+rVV10 relaxation of a slab in our DFT code, 5 runs (48 to 108 atoms): 33 to 438 s each on 16 vCPUs (AMD EPYC, Intel Xeon).", "r²SCAN+rVV10 single point of a slab in our DFT code, 5 runs (48 to 108 atoms): 46 to 407 s each on 16 vCPUs (AMD EPYC, Intel Xeon)."]}